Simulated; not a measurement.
{"formula": "Zr2CoRhSb2", "space_group": "Pm", "property": "Bader charges", "method": {"name": "r²SCAN, with Bader's analysis of the density", "program": "our DFT code", "known_error": "In our tests on over 100 crystals, our DFT code's and VASP's mean charges of an element differed by 0.01 e in the median, and by about 0.3 e at most, in perchlorates, where our DFT code's match a calculation with all the electrons."}, "notes": ["Sites are numbered by element in the order of the structure's list, and are given only where an element's atoms differ by 0.05 e or more.", "A Bader charge is not an oxidation state: in a salt it's usually smaller, and in an alloy it also counts how the atoms share the space.", "Our own script averages the atoms' charges, and gives any maximum of the density on a bond between two like atoms of a non-metal or metalloid to those atoms.", "The values leave out spin–orbit coupling.", "The remaining notes are on the crystal's structure and ground state.", "r²SCAN puts the magnetic metals Cr, Fe and Co too low in energy beside many of their compounds, so one that has been made can seem unstable, most of all where that element is among its competing phases."], "caution": "The crystal's structure or ground state is in some doubt; see the notes after the results.", "structure": {"cell": {"a": 7.583, "b": 4.37, "c": 14.507, "beta": 99.89}, "sites": [["Zr", "1a", 0, 0, 0], ["Zr", "1a", 0.2429, 0, 0.7488], ["Zr", "1a", 0.4907, 0, 0.4906], ["Zr", "1a", 0.7512, 0, 0.2493], ["Zr", "1b", 0.2388, 0.5, 0.248], ["Zr", "1b", 0.4859, 0.5, 0.9961], ["Zr", "1b", 0.7419, 0.5, 0.7458], ["Zr", "1b", 0.9916, 0.5, 0.49], ["Co", "1a", 0.0573, 0, 0.1862], ["Co", "1a", 0.3036, 0, 0.9351], ["Co", "1a", 0.8063, 0, 0.4308], ["Co", "1b", 0.3035, 0.5, 0.4303], ["Rh", "1a", 0.554, 0, 0.6821], ["Rh", "1b", 0.0547, 0.5, 0.6829], ["Rh", "1b", 0.5566, 0.5, 0.1851], ["Rh", "1b", 0.8063, 0.5, 0.9353], ["Sb", "1a", 0.1195, 0, 0.3706], ["Sb", "1a", 0.3625, 0, 0.1212], ["Sb", "1a", 0.6112, 0, 0.8736], ["Sb", "1a", 0.8658, 0, 0.614], ["Sb", "1b", 0.1235, 0.5, 0.8738], ["Sb", "1b", 0.3642, 0.5, 0.614], ["Sb", "1b", 0.6186, 0.5, 0.3738], ["Sb", "1b", 0.8756, 0.5, 0.1249]], "relaxed_in": "r²SCAN", "starting_structure": "a calculated one from the Open Quantum Materials Database"}, "values": {"mean_charges_e": {"Zr": 1.59, "Co": -0.9, "Rh": -1.32, "Sb": -0.48}, "charges_of_unlike_sites_e": {"Zr1": 1.59, "Zr2": 1.63, "Zr3": 1.56, "Zr4": 1.59, "Zr5": 1.55, "Zr6": 1.59, "Zr7": 1.66, "Zr8": 1.56, "Sb1": -0.64, "Sb2": -0.48, "Sb3": -0.41, "Sb4": -0.4, "Sb5": -0.49, "Sb6": -0.39, "Sb7": -0.56, "Sb8": -0.49}, "mean_basin_volumes_Å3": {"Zr": 14.7, "Co": 16.1, "Rh": 21.3, "Sb": 25.8}}, "ground_state": {"method": "r²SCAN", "program": "our DFT code", "energy_above_hull_meV_per_atom": 12, "magnetic_order": "none"}, "notes_on_the_results": {"notes": ["The remaining notes are on the crystal's structure and ground state.", "Without spin–orbit coupling, a narrow gap in r²SCAN of a compound of Sb, Te, Hg or Tl can be too wide as well as too narrow."]}, "run_times": {"this_property": ["Our DFT code, r²SCAN single point with Bader charges (24 atoms, 80 k-points): 72 s on 16 vCPUs (AMD EPYC)."]}}